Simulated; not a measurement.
{"formula": "Zr4Co2In3Sn2", "space_group": "P2/m", "property": "electric field gradients and quadrupole couplings", "method": {"name": "r²SCAN", "program": "dft", "known_error": "In our tests on 74 crystals, none a known magnet or with a U, 83 quadrupole couplings lay typically 10% from the measured ones, but small ones can be far off, and in four salts with nearly degenerate d orbitals Fe's Mössbauer splittings were mostly 1.6 to 3 times too large."}, "notes": ["The gradients are for atoms at rest. Vzz is the tensor's principal value of largest size. A coupling is the size of eQVzz/h, for the isotope's tabulated quadrupole moment Q (Stone, IAEA, INDC(NDS)-0833, 2021). A site's number counts its element's sites in the structure's order.", "Spin–orbit coupling is left out, which can move the gradients at and beside In and Sn. In our tests it moved some heavy elements' by next to nothing, and Bi's in Bi₂Se₃ by over half.", "At Zr1, Zr2, Co and Sn, a coarser mesh of k-points may change the gradient by up to a quarter, or by 0.04 × 10²¹ V/m² where it is small.", "The gradients are those of the magnetic state, whose order, uneven filling of the orbitals or slight distortion can give a site a gradient or an asymmetry that the structure's symmetry forbids. Where it makes a site's atoms differ, the largest is given. An NQR line leaves out the hyperfine field of that order, which would split it.", "The remaining notes are on the crystal's structure and ground state.", "r²SCAN puts the magnetic metals Cr, Fe and Co too low in energy beside many of their compounds, so one that has been made can seem unstable, most of all where that element is among its competing phases.", "r²SCAN can give a metal moments that are too large, or that the real one lacks, and can choose the wrong order."], "caution": "Some of these results are doubtful; see the notes after them.", "structure": {"cell": {"a": 7.531, "b": 3.284, "c": 9.081, "beta": 93.29}, "sites": [["Zr", "2m", 0.2921, 0, 0.5584], ["Zr", "2m", 0.3162, 0, 0.145], ["Co", "2n", 0.4309, 0.5, 0.3651], ["In", "1b", 0, 0.5, 0], ["In", "2n", 0.0502, 0.5, 0.3306], ["Sn", "2n", 0.3409, 0.5, 0.8507]], "relaxed_in": "r²SCAN", "starting_structure": "a calculated one, made by putting other elements into a structure from the Materials Project or the Crystallography Open Database and relaxing it with the learned potential PET-OMat"}, "values": {"sites": {"Zr1": {"Vzz_1e21_V_per_m2": -5.8, "asymmetry": 0.7, "isotope": "91Zr", "quadrupole_coupling_size_MHz": 24.7, "highest_NQR_line_MHz": 6.86}, "Zr2": {"Vzz_1e21_V_per_m2": -6.46, "asymmetry": 0.92, "isotope": "91Zr", "quadrupole_coupling_size_MHz": 27.5, "highest_NQR_line_MHz": 7.37}, "Co": {"Vzz_1e21_V_per_m2": -5.39, "asymmetry": 0.84, "isotope": "59Co", "quadrupole_coupling_size_MHz": 54.7, "highest_NQR_line_MHz": 10.8}, "In1": {"Vzz_1e21_V_per_m2": -14.5, "asymmetry": 0.85, "Vzz_axis": "at 67° to its shortest bond (to Sn)", "isotope": "115In", "quadrupole_coupling_size_MHz": 271, "highest_NQR_line_MHz": 42.4}, "In2": {"Vzz_1e21_V_per_m2": -7.75, "asymmetry": 0.36, "Vzz_axis": "at 23° to its shortest bond (to Co)", "isotope": "115In", "quadrupole_coupling_size_MHz": 145, "highest_NQR_line_MHz": 23.8}, "Sn": {"Vzz_1e21_V_per_m2": -12.7, "asymmetry": 0.49}}}, "ground_state": {"method": "r²SCAN", "program": "dft", "energy_above_hull_meV_per_atom": 55, "magnetic_order": "antiferromagnetic"}, "notes_on_the_results": {"notes": ["By Löwdin's projections, In1's p orbital along the axis of Vzz holds 0.86 electrons, and the two across it 0.67 each on average; In2's p orbital along the axis of Vzz holds 0.87 electrons, and the two across it 0.73 each on average. These counts move charge from anions to cations, so they compare only between sites with like neighbours, and to about 0.03 electron. In our tests an imbalance of under 0.2 electron followed the gradient poorly.", "Where the asymmetry is near 1, Vzz's sign and axis say little."]}, "run_times": {"this_property": ["r²SCAN single point with electric field gradients, 2 runs (11 atoms, spin-polarised): 2.2 min (400 k-points) and 2.9 min (780 k-points) on 16 vCPUs (AMD EPYC).", "r²SCAN single point (11 atoms, 400 k-points, spin-polarised): 2.4 min on 16 vCPUs (AMD EPYC).", "Together these used 2.0 vCPU-hours."]}}